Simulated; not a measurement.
{"material": "amorphous In₈₈Mg₁₂ oxide", "family": "amorphous oxide semiconductors", "design": {"base": "In", "second": "Mg", "second_percent": 12, "third": null, "third_percent": 0, "fourth": null, "fourth_percent": 0}, "nominal_atomic_percent": {"In": 36.07, "Mg": 4.92, "O": 59.02}, "method": "One cell of this glass, which learned potentials quenched from the melt and DFT then relaxed. One cell's values scatter about the glass's. Springs kept the hot anions from pairing. So fast a quench leaves more disorder than a real glass has, and the composition may really crystallise or unmix. VASP then calculated the cells in r²SCAN+rVV10 at one k-point, without spin. A cell counts as relaxed if no force is over 0.15 eV/Å. A learned potential proposes how the ions follow a strain or a field, and directions in which it slides are pinned. That can leave one cell's modulus a fifth too high. The moduli are Voigt's averages, an upper bound. Neighbours are counted within 1.32 times the cation's usual distance to its three nearest anions, and their means are over the cations. The mean bond length averages each kind of bond's median. The formation energy is from the elements' crystals and molecules, whose runs had their own cutoff and k-meshes, with no correction. The electrons' responses are plain r²SCAN's. ε∞ is from our DFT code, by perturbation theory on a 3×3×3 mesh, with the cells as VASP had relaxed them. The ions' part of κ is VASP's, with Born charges from a finite field at one k-point. The spectrum is VASP's, of independent electrons on a 3×3×3 mesh, with the empty bands raised by HSE06's shift. Tauc's line is fitted where α is 30,000 to 200,000 per cm, and no gap is given where it ends well below the cells' lowest transitions. The index is at 633 nm, from our DFT code's ε∞, with that spectrum's dispersion.", "check_against_measurements": {"summary": "Against measurements on dense films and bulk glasses of oxides and oxynitrides, this method's mean error, and its root-mean-square error in a change, were: density 1% low and 5% (45 cases); Young's modulus 18% low and 21% (29 cases); index 1% high and 3% (34 cases); dielectric constant κ 3% low and 37% (76 cases); Tauc gap 13% low and 23% (31 cases, and 1 with no value). Over amorphous materials of all sorts, they were 1% high and 2% for 50 bond lengths, and 1% high and 13% for 53 coordination numbers. No formation energy or thermal conductivity was compared. Those cases had ε∞ from VASP's finite field at one k-point, so the index and κ with our DFT code's ε∞ haven't been compared with measurements.", "properties": {"density": {"bar": "met", "least_change_taken_as_resolved": "12%"}, "Young's modulus": {"bar": "missed, with an error in a change of 21% (23% among films), against a bar of 11% and 64% for predicting no change", "least_change_taken_as_resolved": "26%"}, "refractive index": {"bar": "missed, with an error in a change of 4.1% among films, against a bar of 3.5% and 19% for predicting no change", "least_change_taken_as_resolved": "7%"}, "dielectric constant κ": {"bar": "missed, with an error in a change of 37% (45% among films), against a bar of 15% and 90% for predicting no change", "least_change_taken_as_resolved": "57%"}, "mean bond length": {"bar": "missed, with an error in a change of 2.7% among films, against a bar of 2% and 22% for predicting no change", "least_change_taken_as_resolved": "4%"}, "mean coordination number": {"bar": "missed, with an error in a change of 13% (15% among films), against a bar of 10% and 69% for predicting no change", "least_change_taken_as_resolved": "17%"}}}, "atoms_in_the_cell": {"In": 36, "Mg": 5, "O": 59}, "density_g_per_cm3": 6.598, "youngs_modulus_gpa": 120.688, "mean_coordination": 5.439, "mean_bond_length_angstrom": 2.154, "formation_energy_ev_per_atom": -1.892, "static_dielectric_constant": 14.918, "refractive_index": 2.173, "bulk_modulus_gpa": 124.153, "shear_modulus_gpa": 45.101, "electronic_dielectric_constant": 4.418, "hse06_gap_between_levels_at_gamma_ev": 2.242, "failures": [], "structure_from_the_learned_potential": {"cubic_cell_side_angstrom": 10.955, "positions_angstrom": {"In": [[3.436, 8.309, 6.361], [10.574, 3.201, 2.638], [3.656, 5.04, 6.624], [8.559, 6.099, 2.264], [7.901, 2.791, 0.377], [3.085, 5.922, 9.625], [9.191, 10.36, 10.677], [5.39, 3.159, 9.321], [0.73, 0.295, 2.048], [0.486, 8.076, 1.265], [6.3, 1.134, 3.388], [0.586, 9.445, 4.969], [2.654, 9.607, 10.391], [8.487, 1.338, 8.451], [3.115, 3.827, 3.919], [8.64, 9.556, 3.095], [6.256, 7.08, 7.388], [5.503, 7.061, 3.638], [0.605, 0.098, 7.674], [4.417, 1.07, 0.954], [3.501, 9.512, 2.885], [9.225, 1.492, 4.995], [2.345, 3.637, 0.805], [5.822, 10.653, 8.799], [8.945, 8.551, 8.071], [1.068, 6.174, 3.883], [6.229, 9.109, 0.767], [6.239, 9.899, 5.707], [10.41, 5.778, 9.933], [2.725, 2.03, 8.499], [0.501, 3.308, 6.488], [8.568, 4.52, 7.641], [0.603, 6.912, 7.124], [6.688, 4.451, 4.848], [6.784, 6.163, 10.262], [5.808, 2.05, 6.432]], "Mg": [[10.837, 2.82, 10.132], [2.94, 0.54, 5.414], [8.764, 7.194, 5.204], [5.28, 4.232, 1.696], [3.338, 6.696, 1.586]], "O": [[9.2, 4.078, 9.703], [3.603, 4.094, 8.443], [4.946, 0.654, 5.073], [2.665, 10.688, 1.243], [1.992, 7.689, 2.62], [2.637, 6.731, 7.709], [0.747, 2.263, 0.986], [2.132, 0.024, 9.055], [10.682, 7.594, 8.955], [7.552, 8.416, 6.448], [10.645, 9.235, 3.044], [9.727, 10.487, 8.562], [7.315, 7.258, 0.893], [1.659, 7.583, 5.335], [10.586, 0.163, 5.838], [6.622, 5.268, 2.96], [4.736, 8.041, 1.857], [1.389, 4.46, 2.648], [1.213, 4.626, 10.197], [4.933, 6.514, 5.877], [4.66, 1.401, 8.063], [8.956, 4.04, 1.704], [6.799, 1.573, 9.783], [7.896, 10.247, 1.336], [9.943, 1.124, 2.916], [4.772, 10.168, 10.53], [5.259, 10.655, 2.291], [3.794, 5.154, 0.497], [5.136, 6.562, 9.098], [3.661, 2.364, 10.482], [1.939, 4.771, 5.418], [7.598, 7.804, 3.649], [9.22, 2.549, 6.982], [2.273, 2.115, 6.318], [10.157, 8.205, 6.243], [7.485, 9.404, 9.636], [3.981, 5.62, 3.181], [7.7, 10.822, 4.4], [8.003, 6.515, 8.604], [6.251, 2.289, 1.672], [6.367, 4.248, 10.865], [0.166, 9.925, 0.389], [7.257, 2.465, 4.761], [4.623, 8.828, 4.594], [2.127, 9.986, 6.464], [4.755, 3.673, 5.343], [7.052, 0.397, 7.158], [5.092, 9.117, 7.418], [2.33, 7.627, 10.839], [0.617, 2.19, 8.418], [2.008, 10.726, 3.813], [6.565, 3.676, 7.623], [3.735, 2.764, 2.28], [9.365, 1.495, 10.462], [10.42, 3.216, 4.696], [9.967, 6.323, 3.839], [7.79, 5.67, 6.012], [10.122, 6.612, 0.862], [10.665, 5.066, 7.419]]}}, "structure_relaxed_by_dft": {"cubic_cell_side_angstrom": 10.938, "positions_angstrom": {"In": [[3.436, 8.302, 6.355], [10.558, 3.192, 2.627], [3.649, 5.035, 6.617], [8.542, 6.096, 2.26], [7.891, 2.782, 0.384], [3.073, 5.905, 9.613], [9.18, 10.337, 10.651], [5.378, 3.161, 9.32], [0.728, 0.292, 2.038], [0.49, 8.055, 1.25], [6.284, 1.135, 3.384], [0.591, 9.433, 4.953], [2.646, 9.586, 10.37], [8.47, 1.353, 8.435], [3.097, 3.802, 3.931], [8.639, 9.552, 3.09], [6.248, 7.064, 7.375], [5.495, 7.047, 3.635], [0.593, 0.087, 7.664], [4.411, 1.059, 0.946], [3.495, 9.494, 2.881], [9.202, 1.491, 4.983], [2.344, 3.623, 0.809], [5.814, 10.634, 8.787], [8.929, 8.54, 8.059], [1.064, 6.164, 3.882], [6.215, 9.095, 0.775], [6.237, 9.88, 5.695], [10.389, 5.771, 9.9], [2.717, 2.029, 8.481], [0.497, 3.308, 6.476], [8.552, 4.518, 7.633], [0.608, 6.908, 7.105], [6.678, 4.449, 4.835], [6.778, 6.15, 10.252], [5.792, 2.05, 6.423]], "Mg": [[10.821, 2.811, 10.115], [2.939, 0.549, 5.4], [8.745, 7.193, 5.194], [5.271, 4.226, 1.707], [3.33, 6.672, 1.588]], "O": [[9.179, 4.062, 9.69], [3.584, 4.084, 8.433], [4.937, 0.652, 5.06], [2.66, 10.66, 1.24], [1.987, 7.671, 2.62], [2.637, 6.732, 7.705], [0.744, 2.25, 0.983], [2.121, 0.029, 9.045], [10.677, 7.598, 8.936], [7.544, 8.4, 6.435], [10.643, 9.225, 3.021], [9.698, 10.474, 8.54], [7.287, 7.247, 0.906], [1.67, 7.579, 5.322], [10.572, 0.17, 5.818], [6.62, 5.265, 2.951], [4.724, 8.018, 1.856], [1.387, 4.454, 2.642], [1.208, 4.618, 10.185], [4.923, 6.506, 5.859], [4.649, 1.396, 8.051], [8.941, 4.04, 1.703], [6.779, 1.564, 9.778], [7.893, 10.222, 1.328], [9.917, 1.115, 2.904], [4.758, 10.147, 10.513], [5.26, 10.626, 2.285], [3.797, 5.136, 0.494], [5.129, 6.521, 9.075], [3.652, 2.36, 10.467], [1.923, 4.78, 5.421], [7.584, 7.804, 3.644], [9.203, 2.559, 6.959], [2.292, 2.145, 6.28], [10.144, 8.201, 6.224], [7.462, 9.371, 9.619], [3.983, 5.581, 3.17], [7.69, 10.811, 4.394], [8.007, 6.505, 8.598], [6.236, 2.29, 1.674], [6.361, 4.24, 10.862], [0.175, 9.906, 0.373], [7.248, 2.467, 4.754], [4.619, 8.818, 4.589], [2.126, 9.978, 6.461], [4.749, 3.669, 5.338], [7.043, 0.4, 7.142], [5.09, 9.099, 7.414], [2.329, 7.601, 10.826], [0.613, 2.187, 8.389], [2.005, 10.717, 3.807], [6.551, 3.675, 7.624], [3.712, 2.726, 2.292], [9.352, 1.488, 10.446], [10.419, 3.202, 4.679], [9.944, 6.312, 3.838], [7.774, 5.669, 6.009], [10.081, 6.614, 0.843], [10.653, 5.066, 7.423]]}}, "run_times": ["r²SCAN response to a field in our DFT code, 4 runs (100 atoms): 27 to 31 s each on one H100."]}